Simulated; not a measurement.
{"formula": "Cr4PtGa17", "space_group": "F-43m", "property": "plasma frequency and Fermi velocity", "method": {"name": "r²SCAN", "program": "The DFT code and BoltzTraP2 26.3.1", "known_error": "In our tests on 28 metals, its plasma frequencies missed the measured ones by 13% in the median and were mostly too high, most of all in the magnets Fe and FeSn, at 1.7 and 2.6 times the measured."}, "notes": ["BoltzTraP2 interpolated the bands from 244 irreducible k-points. The sums over the Fermi surface are at 300 K, without spin–orbit coupling, averaged over magnetic domains. The plasma frequency is Drude's, unscreened. All electrons are taken to have one mean free path λ, which isn't calculated. Correlations that make electrons heavier are left out.", "These are the figures of the magnetic order that is given, and can change much with that order.", "The remaining notes are on the crystal's structure and ground state.", "r²SCAN puts the magnetic metals Cr, Fe and Co too low in energy beside many of their compounds, so one that has been made can seem unstable, most of all where that element is among its competing phases.", "r²SCAN can give a metal moments that are too large, or that the real one lacks, and can choose the wrong order."], "caution": "The crystal's structure or ground state is in some doubt; see the notes after the results.", "values": {"plasma_frequency_eV": 1.44, "rms_fermi_velocity_1e5_m_per_s": 1.87, "resistivity_times_mean_free_path_1e-16_ohm_m2": 47.5}, "structure": {"cell": {"a": 11.317}, "sites": [["Cr", "16e", 0.5945, 0.5945, 0.5945], ["Pt", "4a", 0, 0, 0], ["Ga", "4c", 0.25, 0.25, 0.25], ["Ga", "16e", 0.3724, 0.3724, 0.3724], ["Ga", "24f", 0.216, 0, 0], ["Ga", "24g", 0.5665, 0.25, 0.25]], "relaxed_in": "r²SCAN", "starting_structure": "a calculated one from the Open Quantum Materials Database"}, "ground_state": {"method": "r²SCAN", "program": "dft", "energy_above_hull_meV_per_atom": 39, "magnetic_order": "antiferromagnetic", "kind_of_order_is_decided_in_this_method": false}, "notes_on_the_results": {"notes": ["On their own k-mesh, these sums have 0.38 states per eV and atom at the Fermi level.", "The remaining notes are on the crystal's structure and ground state.", "The magnetic order is undecided, since the lowest states are too close to rank with confidence."]}, "run_times": {"this_property": ["r²SCAN single point with band energies, 5 runs (22 atoms, 6×6×6 k-mesh, spin-polarised): from 1.9 min (bands at 38 k-points) to 7.0 min (bands at 320 k-points) on 16 vCPUs, summing to 17 min.", "BoltzTraP2, band interpolation and Boltzmann transport, 3 runs (22 atoms, 10 bands): from 3 s (38 irreducible k-points) to 4 s (244 irreducible k-points) on 4 vCPUs (Intel Xeon), summing to 10 s.", "Together these used 4.6 vCPU-hours."]}}